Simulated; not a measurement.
{"formula": "Au4InSb", "space_group": "Cm", "property": "Mössbauer parameters", "of": {"nucleus": "197Au"}, "method": {"name": "r²SCAN", "program": "dft", "known_error": "Those of linear gold(I) were 11 to 38% too small, and those of square-planar gold(III) up to 1.9 mm/s off, most of all where the measured one is near zero."}, "notes": ["Spin–orbit coupling is left out, which can move the gradients at and beside Au, In and Sb. In our tests it moved some heavy elements' by next to nothing, and Bi's in Bi₂Se₃ by over half."], "caution": "The crystal's structure or ground state is in some doubt; see the notes after the results.", "values": {"sites": {"Au1": {"isomer_shift_mm_per_s": null, "quadrupole_splitting_mm_per_s": -0.85, "Vzz_1e21_V_per_m2": -7.84, "asymmetry": 0.31, "Vzz_axis": "along c (towards a neighbouring Au)"}, "Au2": {"isomer_shift_mm_per_s": null, "quadrupole_splitting_mm_per_s": -0.61, "Vzz_1e21_V_per_m2": -5.76, "asymmetry": 0.07, "Vzz_axis": "towards a neighbouring Au"}, "Au3": {"isomer_shift_mm_per_s": null, "quadrupole_splitting_mm_per_s": 1.35, "Vzz_1e21_V_per_m2": 12.7, "asymmetry": 0.09, "Vzz_axis": "towards a neighbouring Au"}, "Au4": {"isomer_shift_mm_per_s": null, "quadrupole_splitting_mm_per_s": 1.46, "Vzz_1e21_V_per_m2": 13.5, "asymmetry": 0.39, "Vzz_axis": "towards a neighbouring Au"}}}, "structure": {"cell": {"a": 8.109, "b": 4.73, "c": 7.67, "beta": 115.53}, "sites": [["Au", "2a", 0, 0, 0], ["Au", "2a", 0.0676, 0, 0.386], ["Au", "2a", 0.4184, 0, 0.4225], ["Au", "2a", 0.5966, 0, 0.8471], ["In", "2a", 0.6811, 0, 0.252], ["Sb", "2a", 0.2305, 0, 0.7777]], "relaxed_in": "r²SCAN", "starting_structure": "a calculated one from the Alexandria database"}, "ground_state": {"method": "r²SCAN", "program": "dft", "energy_above_hull_meV_per_atom": 47, "magnetic_order": "none"}, "notes_on_the_results": {"notes": ["The parameters are for atoms at rest. Velocities are for the γ ray of 77.3 keV. The splitting has the sign of eQVzz, for the ground level's tabulated quadrupole moment Q of +547 mb (Stone, IAEA, INDC(NDS)-0833, 2021). A site's number counts its element's sites in the structure's order.", "At Au1 the isomer shift comes out as +0.36 mm/s.", "At Au2 the isomer shift comes out as +2.19 mm/s.", "At Au3 the isomer shift comes out as +1.56 mm/s.", "At Au4 the isomer shift comes out as +2.19 mm/s.", "By Löwdin's projections in the DFT code, Au1's d orbitals hold 9.74 electrons, and dxy + dx²−y² − (dxz + dyz)/2 − dz² is −0.01, with z along the axis of Vzz; Au3's d orbitals hold 9.75 electrons, and dxy + dx²−y² − (dxz + dyz)/2 − dz² is −0.06, with z along the axis of Vzz; Au4's d orbitals hold 9.66 electrons, and dxy + dx²−y² − (dxz + dyz)/2 − dz² is −0.04, with z along the axis of Vzz. These counts move charge from anions to cations, so they compare only between sites with like neighbours, and to about 0.03 electron. A positive imbalance makes Vzz more positive, but uneven p orbitals, which aren't counted, often outweigh it.", "The isomer shift is against a source in Pt, from the density at the nucleus by a straight line that is fitted to the measured shifts of 12 sites. It misses those by nearly a fifth of their range, so the shift isn't given as a value.", "The remaining notes are on the crystal's structure and ground state.", "The crystal's relaxation moved far from the starting structure.", "The crystal's relaxation began in space group P1 with 6 atoms in the primitive cell, and ended within 0.03 Å of the higher symmetry of space group Cm."]}, "run_times": {"this_property": ["r²SCAN single point with electric field gradients (6 atoms, 3,060 k-points): 94 s on 16 vCPUs (Intel Xeon).", "r²SCAN single point with electric field gradients on a coarser k-mesh as a check (6 atoms, 1,568 k-points): 60 s on 16 vCPUs (Intel Xeon).", "r²SCAN single point (6 atoms, 792 k-points): 31 s on 16 vCPUs (AMD EPYC).", "Together these used 49 vCPU-minutes."]}}